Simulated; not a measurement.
{"formula": "FrAmSe4", "space_group": "P4/nbm", "property": "Bader charges", "method": {"name": "r²SCAN+rVV10, with Bader's analysis of the density", "program": "our DFT code", "known_error": "In our tests on over 100 crystals, our DFT code's and VASP's mean charges of an element differed by 0.01 e in the median, and by about 0.3 e at most, in perchlorates, where our DFT code's match a calculation with all the electrons."}, "notes": ["A Bader charge is not an oxidation state: in a salt it's usually smaller, and in an alloy it also counts how the atoms share the space.", "Our own script averages the atoms' charges, and gives any maximum of the density on a bond between two like atoms of a non-metal or metalloid to those atoms.", "Electrons between the atoms, as in an electride, count as an atom's unless the density has a maximum there.", "The values leave out spin–orbit coupling.", "The remaining notes are on the crystal's structure and ground state.", "Nearly all the compounds of Am and Fr from which the hull is built are copies of like elements' compounds, so a missing competing phase is likelier than usual.", "A partly filled 5f shell has several states in r²SCAN, and a calculation can end in one that is up to 0.1 eV per atom above the lowest, with another gap and another ranking of the magnetic orders. In our tests against measurement, r²SCAN bound trivalent americium too weakly, by about 0.8 eV for each Am atom, and tetravalent by 0.4. So it can make americium divalent where it really isn't.", "The ground state's moments on americium are the spins alone, without the orbital moments that spin–orbit coupling brings. In trivalent americium, the usual kind, the orbital moment cancels the spin, so americium may really have no moment.", "r²SCAN puts the filled 5f levels of americium too high and the empty ones too low, which can close a gap, and then makes its magnetic order unreliable.", "r²SCAN+rVV10 can give a metal moments that are too large, or that the real one lacks, and can choose the wrong order."], "caution": "The crystal's structure or ground state is in some doubt; see the notes after the results.", "values": {"mean_charges_e": {"Fr": 0.8, "Am": 1.6, "Se": -0.6}, "mean_basin_volumes_Å3": {"Fr": 42.9, "Am": 20.7, "Se": 29.6}}, "structure": {"origin_choice": 2, "cell": {"a": 6.299, "c": 9.239}, "sites": [["Fr", "2a", 0.25, 0.25, 0], ["Am", "2b", 0.25, 0.25, 0.5], ["Se", "8m", 0.1159, 0.8841, 0.3072]], "relaxed_in": "r²SCAN+rVV10", "starting_structure": "a guess, made by putting other elements into another crystal's structure, with its cell estimated from like compounds, by learned potentials and a fit to DFT's volumes"}, "ground_state": {"method": "r²SCAN+rVV10", "program": "our DFT code", "energy_above_hull_meV_per_atom": 2, "magnetic_order": "ferromagnetic", "kind_of_order_is_decided_in_this_method": false}, "notes_on_the_results": {"notes": ["The remaining notes are on the crystal's structure and ground state.", "The magnetic order is undecided, since the lowest states are too close to rank with confidence.", "Spin–orbit coupling takes the ground state's density of states at the Fermi level from 0.39 to 0.56 per eV per atom. So large a change may come from a sharp peak, and is then unreliable."]}, "run_times": {"this_property": ["Our DFT code, r²SCAN+rVV10 single point with Bader charges (12 atoms, 256 k-points, spin-polarised): 91 s on 16 vCPUs (Intel Xeon)."]}}